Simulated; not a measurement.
{"formula": "Co3GeN", "space_group": "Cmcm", "property": "Bader charges", "method": {"name": "r²SCAN, with Bader's analysis of the density", "program": "our DFT code", "known_error": "In our tests on over 100 crystals, our DFT code's and VASP's mean charges of an element differed by 0.01 e in the median, and by about 0.3 e at most, in perchlorates, where our DFT code's match a calculation with all the electrons."}, "notes": ["Sites are numbered by element in the order of the structure's list, and are given only where an element's atoms differ by 0.05 e or more.", "A Bader charge is not an oxidation state: in a salt it's usually smaller, and in an alloy it also counts how the atoms share the space.", "Our own script averages the atoms' charges, and gives any maximum of the density on a bond between two like atoms of a non-metal or metalloid to those atoms.", "Electrons between the atoms, as in an electride, count as an atom's unless the density has a maximum there.", "The remaining notes are on the crystal's structure and ground state.", "r²SCAN can give a metal moments that are too large, or that the real one lacks, and can choose the wrong order.", "r²SCAN puts the magnetic metals Cr, Fe and Co too low in energy beside many of their compounds, so this crystal's energy above the hull may be too high."], "caution": "The crystal's structure or ground state is in some doubt; see the notes after the results.", "values": {"mean_charges_e": {"Co": 0.44, "Ge": -0.07, "N": -1.25}, "charges_of_unlike_sites_e": {"Co1": 0.51, "Co2": 0.41}, "mean_basin_volumes_Å3": {"Co": 9.9, "Ge": 13.7, "N": 8.0}}, "structure": {"cell": {"a": 2.738, "b": 10.195, "c": 7.367}, "sites": [["Co", "4c", 0, 0.0283, 0.25], ["Co", "8f", 0, 0.3658, 0.0293], ["Ge", "4c", 0, 0.7479, 0.25], ["N", "4a", 0, 0, 0]], "relaxed_in": "r²SCAN", "starting_structure": "a calculated one from the Open Quantum Materials Database"}, "ground_state": {"method": "r²SCAN", "program": "our DFT code", "energy_above_hull_meV_per_atom": 123, "magnetic_order": "ferrimagnetic"}, "notes_on_the_results": {"notes": ["The remaining notes are on the crystal's structure and ground state.", "In its magnetic order, a distortion shifts atoms by up to 0.04 Å, which is averaged out in the structure that is given."]}, "run_times": {"this_property": ["Our DFT code, r²SCAN single point with Bader charges (10 atoms, 864 k-points, spin-polarised): 99 s on 16 vCPUs (AMD EPYC)."]}}